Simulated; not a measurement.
{"formula": "Rb2KUO4", "space_group": "C2/m", "property": "altermagnetism and spin splitting", "method": {"name": "r²SCAN+U (U = 1 eV on uranium)", "program": "dft", "known_error": "Its classing of a given order agreed with a second analysis for all 137 antiferromagnets in our tests, so it is as sure as the calculated order and structure."}, "notes": ["The values leave out spin–orbit coupling.", "The remaining notes are on the crystal's structure and ground state.", "The moments on uranium are the spins alone, without the orbital moment, which opposes the spin and is usually as large or larger. The real moments on uranium, and their order, may be quite different, or they may vanish.", "In our tests on UO₂, CeO₂ and CeF₃, the gap in r²SCAN+U was about 1 to 3 eV too narrow (against the measured gaps in Chen and Kaltsoyannis, J. Phys. Chem. C 126, 11426, 2022; Lukens et al., Chemical Science, 2023; and Itoh et al., Journal of Luminescence, 2009).", "With spin–orbit coupling a gap in r²SCAN+U is usually too narrow, so it needn't be nearer the real one than the gap without.", "r²SCAN+U can choose the wrong magnetic order, or give one to a crystal that really has none."], "structure": {"cell": {"a": 12.884, "b": 3.599, "c": 6.591, "beta": 103.33}, "sites": [["Rb", "4i", 0.262, 0, 0.7616], ["K", "2a", 0, 0, 0], ["U", "2d", 0, 0.5, 0.5], ["O", "4i", 0.0906, 0, 0.4125], ["O", "4i", 0.4026, 0, 0.2103]], "relaxed_in": "r²SCAN+U (U = 1 eV on uranium)", "starting_structure": "a calculated one from the Alexandria database"}, "values": {"is_altermagnet": false, "largest_spin_moment_within_a_sphere_μB": 0.85}, "ground_state": {"method": "r²SCAN+U", "program": "dft", "energy_above_hull_meV_per_atom": 0, "magnetic_order": "antiferromagnetic"}, "notes_on_the_results": {"notes": ["In the calculated order, spins are opposed in all of the U–U pairs at 3.60 Å. The real crystal's pattern can be another.", "It isn't an altermagnet, since a translation takes one spin's atoms to the other's, which makes the two spins' bands the same at every k-point. None of the orders that were searched is one."]}}